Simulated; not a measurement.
{"formula": "Li2ScIO6", "space_group": "R3", "property": "point defect", "of": {"defect": "O vacancy", "site": ["O", "9b", 0.0502, 0.6836, 0.2892]}, "method": {"name": "r²SCAN supercell at one k-point, searched from several starting structures in PBEsol, corrected for its size, and set against HSE06's band edges", "program": "VASP 6.6.1, with our DFT code for the band edges and the permittivity, and pydefect 0.10.1 for the correction", "known_error": "Seven anion vacancies' levels were 0.6 eV from measured ones on average; formation energies were 0.5 eV off for Schottky and Frenkel pairs, nearly all in halides, and a like calculation of neutral oxygen vacancies was 0.8 eV off."}, "notes": ["The remaining notes are on the crystal's structure and ground state.", "The gap in r²SCAN is typically 20 to 30% too narrow, by our tests."], "caution": "Some of these results are doubtful; see the notes after them.", "structure": {"cell": {"a": 5.124, "c": 13.735}, "sites": [["Li", "3a", 0, 0, 0], ["Li", "3a", 0, 0, 0.4889], ["Sc", "3a", 0, 0, 0.2123], ["I", "3a", 0, 0, 0.706], ["O", "9b", 0.0116, 0.3794, 0.4465], ["O", "9b", 0.0502, 0.6836, 0.2892]], "relaxed_in": "r²SCAN", "starting_structure": "a calculated one from the Alexandria database"}, "values": {"host_band_gap_eV": 4.67, "stable_charges": [2, 1, 0], "further_charges_may_be_stable": true, "transition_levels": [{"charges": "+2/+1", "above_valence_band_eV": 1.96, "below_conduction_band_eV": 2.71}, {"charges": "+1/0", "above_valence_band_eV": 2.15, "below_conduction_band_eV": 2.52}], "formation_energy_with_fermi_level_at_valence_band_top_eV": {"+2": -1.65, "+1": 0.31, "0": 2.46}, "formation_energy_with_fermi_level_in_mid_gap_eV": 2.46, "growth_for_these_energies": {"chemical_potentials_from_elements_at_0_K_eV": {"O": -0.18}, "in_equilibrium_with": ["I₂ gas at 1000 K and 1 bar", "solid Sc₂O₃ from the Materials Project", "solid Li₅IO₆ (structure by analogy)"]}, "unpaired_electrons": {"+2": 0, "+1": 1, "0": 0}, "capture_of_a_carrier": {"charge_before": 1, "captures": "electron", "zero_phonon_line_eV": 2.52, "relaxation_energy_eV": 1.2, "mean_phonon_energy_meV": 74, "huang_rhys_factor": 16.2, "classical_barrier_to_nonradiative_capture_eV": 0.36, "emission_peak_if_radiative_eV": 1.32, "emission_width_at_300_K_eV": 0.74}}, "ground_state": {"method": "r²SCAN", "program": "our DFT code", "energy_above_hull_meV_per_atom": 0, "magnetic_order": "none"}, "notes_on_the_results": {"notes": ["Charges from +2 to 0 were calculated, in a supercell of 80 atoms whose images lie 10.2 Å apart. There, at one mean-value k-point, away from Γ, VASP relaxed seven defect structures with PBEsol, and then, with r²SCAN, the best at each charge that the defect held. A relaxation stops, often at its first step in the second functional, once it is predicted to gain under 4 meV more in the first or 8 meV in the second, and that gain is counted. One that runs out of steps may have up to 50 meV left. The size correction (after Kumagai and Oba) uses a static permittivity of 13.2 to 19.9 by axis. Of two sites it is on the one that is lowest at a charge of +2, by 0.13 eV in PBEsol. Its other charges were started only there, and on another site its levels may differ.", "Aligned by the mean electrostatic potential, HSE06's valence-band top lies 0.84 eV below r²SCAN's, and its conduction-band bottom 0.44 eV above r²SCAN's, whose gap is 3.39 eV with the supercell's settings. These values leave out spin–orbit coupling, which hardly changes the ground state's gap. Unless it is said below, a deep level stays put while those edges move, so its depth changes by that edge's shift.", "At a charge of +2, its nearest I (at first 1.88 Å away) moves about 0.25 Å outwards, its nearest Li (at first 1.98 Å away) moves about 0.25 Å outwards, and its nearest Sc (at first 2.06 Å away) moves about 0.3 Å outwards. At a charge of +1, with one unpaired electron and 89% of the atoms' spin on one I and four O, its nearest I (at first 1.88 Å away) moves about 0.05 Å outwards, its nearest Li (at first 1.98 Å away) moves about 0.25 Å outwards, and its nearest Sc (at first 2.06 Å away) moves about 0.3 Å outwards. At a charge of 0, its nearest I (at first 1.88 Å away) moves about 0.15 Å inwards, its nearest Li (at first 1.98 Å away) moves about 0.25 Å outwards, and its nearest Sc (at first 2.06 Å away) moves about 0.25 Å outwards.", "By these energies the crystal can't form from I₂ and O₂ at 1000 K and 1 bar (−1.06 eV for I and −1.10 eV for O), so the growth that needs the least of those gases is taken, whether or not it is the best.", "At a charge of +1 the defect can capture an electron from the conduction-band bottom, which frees 2.52 eV. The atoms then move, by 2.4 amu^½ Å in mass-weighted distance, and give 1.20 eV to phonons, so the emission peaks at 1.32 eV. Of that relaxation, 0.38 eV is the correction for the cell's size, mostly for the ions' polarisation beyond it. The motion and its forces are only those within the cell. By the forces that set off that motion, the phonons' mean energy is 74 meV, and so the Huang–Rhys factor is 16. That makes the band 0.70 eV wide at half its height in the cold, and 0.74 eV at 300 K. The two states' parabolas cross 0.36 eV up, which is the classical barrier to capture without light. Any error in HSE06's gap passes into these energies. Stiff modes rule the phonons' mean energy, so the Huang–Rhys factor is a lower bound. The electron is taken from its band's edge, though by this method it first traps itself in this crystal, by 0.88 eV, which would lower the zero-phonon line by as much. In our tests in GaN, this method's emission peaks were 0.15 to 0.9 eV too low.", "No run was made at a negative charge, since the search stops where PBEsol shows no level of the defect's own for more electrons, so such a state isn't ruled out.", "With the Fermi level less than 0.82 eV above the valence-band top its energy is below zero, so it would form until it had pushed the Fermi level back.", "The charge +1 is stable by only 0.09 eV, which is within this method's error, so it may not be stable at all. HSE06 often makes so wide a gap too narrow, by a few tenths of an eV or, in the widest, by over 2 eV, so levels may lie further from one edge or both than is given, and one just inside the true gap may be missed. The edges' error also passes into the formation energies of charged states, and of those with a shallow or localised carrier."]}, "run_times": {"this_property": ["Our DFT code, r²SCAN single point (10 atoms, 98 k-points): 10 s on 4 vCPUs (Intel Xeon).", "Our DFT code, HSE06 single point with band energies (10 atoms, 4×4×4 k-mesh, bands at 1 k-point): 15 s on 16 vCPUs (Intel Xeon).", "Our DFT code, r²SCAN single point with band energies (10 atoms, 6×6×6 k-mesh, bands at 4 k-points): 16 s on 4 vCPUs (Intel Xeon).", "Our DFT code, r²SCAN DFPT Γ-point phonons, permittivity and Born charges with their ground state (10 atoms, 98 k-points, further k-points of its own for the field's response): 22 s on 16 vCPUs (Intel Xeon).", "pydefect, finite-size charge corrections, 8 runs: 3 s each on 4 vCPUs (AMD EPYC), summing to 24 s.", "Its runs, timed or not, include those on the perfect crystal, and any on an element, but not those behind its hull of competing phases."]}}